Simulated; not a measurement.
{"formula": "Ta6O13(TeO3)2", "space_group": "P6_3/m", "property": "point defect", "of": {"defect": "Sb on Te's site"}, "method": {"name": "HSE06 supercell at one k-point, with the atoms held where r²SCAN+rVV10 left them after a search in PBEsol, and corrected for its size", "program": "VASP 6.6.1, with our DFT code for the band gap and the permittivities, and pydefect 0.10.1 for the correction"}, "notes": ["Charges from +3 to −1 were calculated, in a supercell of 162 atoms whose images lie 10.8 Å apart. There, at one mean-value k-point, away from Γ, VASP relaxed 15 defect structures with PBEsol, and then, with r²SCAN+rVV10, the best at each charge that the defect held. A relaxation stops, often at its first step in the second functional, once it is predicted to gain under 4 meV more in the first or 8 meV in the second, and that gain is counted. One that runs out of steps may have up to 50 meV left. The size correction (after Kumagai and Oba) uses a static permittivity of 25 to 31 by axis.", "This Sb has no valence electron left to give once the defect's charge is +1, so at +3 the further holes are on the host's atoms. Only the nearest neighbours are listed, so longer bonds may be left out.", "In such a compound of Ta, HSE06's gap may be too wide as well as too narrow, and the levels' depths err with it.", "The remaining notes are on the crystal's structure and ground state.", "In a wide-gap oxide of Ti, V, Nb, Ta, Mo or W, the gap in r²SCAN+rVV10 is typically 0 to 15% below the measured edge of absorption, by our tests."], "values": {"host_band_gap_eV": 4.33, "stable_charges": [3, 1, -1], "transition_levels": [{"charges": "+3/+1", "above_valence_band_eV": 1.49, "below_conduction_band_eV": 2.84}, {"charges": "+1/-1", "above_valence_band_eV": 2.13, "below_conduction_band_eV": 2.21}]}, "structure": {"cell": {"a": 6.228, "c": 20.575}, "sites": [["Ta", "12i", 0.0015, 0.3615, 0.1588], ["Te", "4f", "1/3", "2/3", 0.5123], ["O", "4f", "1/3", "2/3", 0.1384], ["O", "4f", "1/3", "2/3", 0.6672], ["O", "6h", 0.036, 0.415, 0.25], ["O", "12i", 0.0007, 0.7536, 0.1567], ["O", "12i", 0.057, 0.6324, 0.561]], "relaxed_in": "r²SCAN+rVV10", "starting_structure": "a guess, made by putting other elements into another crystal's structure, and relaxing or resizing it with learned potentials"}, "ground_state": {"method": "r²SCAN+rVV10", "program": "our DFT code", "energy_above_hull_meV_per_atom": 0, "magnetic_order": "none"}, "notes_on_the_results": {"notes": ["VASP then ran HSE06 on six of the defect's structures and on the perfect cell, with the atoms held. Those are the states that were stable in r²SCAN or might become so, and the hybrid hasn't tested any other charge. The valence-band top is the perfect cell's highest level, moved by r²SCAN's step from its k-point to the true top, and the gap of 4.3 eV is HSE06's by our DFT code. These values leave out spin–orbit coupling, which narrows the ground state's gap by 0.05 eV.", "As the Fermi level rises through the gap, the defect's charge goes from +3 to +1, then −1. (+3/+1) lies 1.49 eV above the valence-band top and 2.84 eV below the conduction-band bottom. It takes more than one electron at once (negative U), and there the charge +2 lies 1.00 eV higher. (+1/−1) lies 2.13 eV above the valence-band top and 2.21 eV below the conduction-band bottom. It takes more than one electron at once (negative U), and there the charge 0 lies 0.26 eV higher.", "Counting from the valence-band top, the study from r²SCAN+rVV10's energies, in the same gap, has (+3/+1) at 1.57 eV; (+1/−1) at 2.10 eV.", "At a charge of −1, it has 3 O at 2.01 Å, where Te had 3 O at 1.91 Å. At a charge of +1, it has 6 O at 1.97 to 2.12 Å, where Te had 3 O at 1.91 Å. At a charge of +3, it has 6 O at 2.02 to 2.05 Å, where Te had 3 O at 1.91 Å, and lies 0.3 Å off the site."], "on_the_method": {"known_error": "Twenty donors' levels were 0.13 eV from measured ones on average, but the eight deeper than 0.1 eV were 0.3 off and the worst 1.2."}}, "run_times": {"this_property": ["Our DFT code, r²SCAN single point, 2 runs (54 atoms): 13 s (32 k-points) and 17 s (72 k-points) on 16 vCPUs.", "Our DFT code, r²SCAN single point with band energies, 4 runs (54 atoms): from 15 s (50 k-points, bands at 4 k-points) to 25 s (32 k-points, bands at 25 k-points) on 16 vCPUs (AMD EPYC), summing to 86 s.", "Our DFT code, HSE06 single point with band energies (54 atoms, 9 k-points, bands at 3 k-points): 2.7 min on 32 vCPUs (AMD EPYC).", "Our DFT code, r²SCAN DFPT Γ-point phonons, permittivity and Born charges with their ground state (54 atoms, 32 k-points, further k-points of its own for the field's response): 5.2 min on 16 vCPUs (AMD EPYC).", "pydefect, finite-size charge corrections, 26 runs: 2 to 9 s each on 4 vCPUs, summing to 87 s.", "Its runs, timed or not, include those on the perfect crystal, and the semilocal search for the defect's structures."]}}